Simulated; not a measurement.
{"formula": "V4O3F9", "space_group": "P1", "property": "Bader charges", "method": {"name": "r²SCAN+U (U = 1 eV on V), with Bader's analysis of the density", "program": "our DFT code", "known_error": "In our tests on over 100 crystals, our DFT code's and VASP's mean charges of an element differed by 0.01 e in the median, and by about 0.3 e at most, in perchlorates, where our DFT code's match a calculation with all the electrons."}, "notes": ["Sites are numbered by element in the order of the structure's list, and are given only where an element's atoms differ by 0.05 e or more.", "A Bader charge is not an oxidation state: in a salt it's usually smaller, and in an alloy it also counts how the atoms share the space.", "Our own script averages the atoms' charges, and gives any maximum of the density on a bond between two like atoms of a non-metal or metalloid to those atoms.", "The remaining notes are on the crystal's structure and ground state.", "In our tests on five chlorides and bromides, the gap in r²SCAN with a U was up to 1.5 eV too narrow. We have tested no fluoride, whose gap may be several eV too narrow.", "r²SCAN+U can choose the wrong magnetic order, or give one to a crystal that really has none."], "caution": "The crystal's structure or ground state is in some doubt; see the notes after the results.", "values": {"mean_charges_e": {"V": 2.28, "O": -0.9, "F": -0.71}, "charges_of_unlike_sites_e": {"V1": 2.2, "V2": 2.29, "V3": 2.31, "V4": 2.32, "V5": 2.19, "V6": 2.28, "V7": 2.32, "V8": 2.29}, "mean_basin_volumes_Å3": {"V": 7.1, "O": 14.8, "F": 13.9}}, "structure": {"cell": {"a": 5.133, "b": 5.284, "c": 17.05, "alpha": 83.16, "beta": 81.38, "gamma": 61.2}, "sites": [["V", "1a", 0, 0, 0], ["V", "1a", 0.0985, 0.1162, 0.6219], ["V", "1a", 0.2347, 0.2981, 0.2486], ["V", "1a", 0.3578, 0.4171, 0.8783], ["V", "1a", 0.4715, 0.5254, 0.5003], ["V", "1a", 0.5667, 0.6566, 0.1251], ["V", "1a", 0.7471, 0.7857, 0.7478], ["V", "1a", 0.8443, 0.9311, 0.3798], ["O", "1a", 0.1942, 0.8552, 0.5629], ["O", "1a", 0.2524, 0.8364, 0.084], ["O", "1a", 0.2576, 0.6934, 0.9338], ["O", "1a", 0.4224, 0.4714, 0.2107], ["O", "1a", 0.7502, 0.1956, 0.437], ["O", "1a", 0.9267, 0.9678, 0.7109], ["F", "1a", -0.0015, 0.449, 0.6877], ["F", "1a", 0.0144, 0.0659, 0.2877], ["F", "1a", 0.2102, 0.2149, 0.9613], ["F", "1a", 0.2443, 0.682, 0.4107], ["F", "1a", 0.2467, 0.3295, 0.5409], ["F", "1a", 0.4481, 0.0782, 0.816], ["F", "1a", 0.4568, 0.1038, 0.3388], ["F", "1a", 0.4773, 0.9395, 0.6654], ["F", "1a", 0.5097, 0.9498, 0.192], ["F", "1a", 0.5175, 0.56, 0.7861], ["F", "1a", 0.6995, 0.72, 0.4612], ["F", "1a", 0.7008, 0.3673, 0.5892], ["F", "1a", 0.7122, 0.3201, 0.0615], ["F", "1a", 0.7497, 0.1788, 0.9094], ["F", "1a", 0.7809, 0.7983, 0.0407], ["F", "1a", 0.9366, 0.5914, 0.3156], ["F", "1a", 0.9699, 0.5861, 0.8366], ["F", "1a", 0.971, 0.432, 0.1664]], "relaxed_in": "r²SCAN+U (U = 1 eV on V)", "starting_structure": "a calculated one from the Materials Project"}, "ground_state": {"method": "r²SCAN+U", "program": "our DFT code", "energy_above_hull_meV_per_atom": 2, "magnetic_order": "ferromagnetic", "kind_of_order_is_decided_in_this_method": false}, "notes_on_the_results": {"notes": ["The remaining notes are on the crystal's structure and ground state.", "The magnetic order is undecided, since the lowest states are too close to rank with confidence."]}, "run_times": {"this_property": ["Our DFT code, r²SCAN+U single point with Bader charges (32 atoms, 112 k-points, spin-polarised): 2.1 min on 16 vCPUs (AMD EPYC)."]}}